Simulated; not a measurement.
{"formula": "BiCrO4", "space_group": "P2/c", "property": "magnetic ground state among collinear orders", "method": {"name": "r²SCAN+U+rVV10 (U = 1 eV on Cr)", "program": "dft", "known_error": "On oxides and halides with a U in our tests, it told rightly whether a magnet has a net moment or is an antiferromagnet in 158 of 184, missed measured ordered moments by 0.3 μB on average, and gave an order to 10 of 11 that really have none. Its competing phases and elements may have used one too. Put on one zero, their energies agreed within 0.13 meV per atom in nine of ten, but about one magnetic run in fifty ended in another state."}, "notes": ["The moments are spins alone, and a site's is that within a sphere whose radius is about 0.4 of its atom's shortest bond.", "A label such as Cr1 counts that element's sites, in the structure's order.", "The values with spin–orbit coupling rest on a further run, with no atom moved and the spins started along c. All the others leave it out.", "The polarisation is averaged over about 0.1 eV."], "caution": "Some of these results are doubtful; see the notes after them.", "structure": {"cell": {"a": 5.94, "b": 10.721, "c": 5.922, "beta": 113.45}, "sites": [["Bi", "2e", 0, 0.1063, 0.25], ["Bi", "2f", 0.5, 0.3463, 0.25], ["Cr", "2e", 0, 0.6232, 0.25], ["Cr", "2f", 0.5, 0.8755, 0.25], ["O", "4g", 0.086, 0.2896, 0.0039], ["O", "4g", 0.2251, 0.0381, 0.6587], ["O", "4g", 0.2408, 0.4607, 0.7899], ["O", "4g", 0.4191, 0.2096, 0.4736]], "relaxed_in": "r²SCAN+U+rVV10 (U = 1 eV on Cr)", "starting_structure": "a calculated one from the Alexandria database"}, "values": {"magnetic_order": "ferromagnetic", "kind_of_order_is_decided_in_this_method": false, "net_moment_μB_per_formula_unit": 1.0, "magnetisation_T": 0.13, "site_moments_μB": {"Cr1": 0.06, "Cr2": 1.5}, "spin_polarisation_at_fermi_level_percent": 96, "whole_band_gap_of_the_insulating_spin_eV": 1.93, "with_spin_orbit": {"sizes_of_spin_moments_μB": {"Cr": {"from": 0.05, "to": 1.49}}, "net_spin_moment_μB_per_formula_unit": 0.99}, "without_it_on_the_same_k_points": {"sizes_of_spin_moments_μB": {"Cr": {"from": 0.06, "to": 1.5}}, "net_spin_moment_μB_per_formula_unit": 1.0}, "list_of_orders": [{"order": "spins opposed in none of the Cr2–Cr2 pairs at 3.99 Å, half at 5.93 Å and all at 8.57 Å", "energy_meV_per_magnetic_atom": -0.3}, {"order": "spins opposed in all of the Cr2–Cr2 pairs at 3.99 Å, half at 5.93 Å and all at 8.57 Å", "energy_meV_per_magnetic_atom": 0.0}, {"order": "parallel spins", "energy_meV_per_magnetic_atom": 0}, {"order": "spins opposed in half of the Cr2–Cr2 pairs at 3.99 Å, half at 5.93 Å and half at 8.57 Å", "energy_meV_per_magnetic_atom": 0.0}]}, "ground_state": {"method": "r²SCAN+U+rVV10", "program": "dft", "energy_above_hull_meV_per_atom": 59}, "notes_on_the_results": {"notes": ["By their coarse meshes of k-points, the list's energies can be several meV off.", "Another structure of this formula, one built by analogy with a form of BiVO₄, in space group I4_1/a, lies 7 meV per atom below the crystal.", "The magnetic order is undecided, since the lowest states are too close to rank with confidence. One of them has opposed spins and no net moment, and the values are for another.", "No state is clearly lower than this one, of those found from 19 collinear starts. The list's distances and energies, per magnetic atom, are from rougher runs with fewer k-points, on the structure relaxed from parallel spins. With the two compared states relaxed and with the full k-points, the best other state lies 0.9 meV per magnetic atom lower. That is so slight that parallel spins are shown by convention. The gap depends on the order: in r²SCAN+U+rVV10 and on the same k-points, another state, with opposed spins and no net moment, has a gap of 0.51 eV. The list leaves out further states, from +1.5 up. The atoms that count as magnetic here are half of the Cr.", "The electrons with a U may settle in several states, and this is the lowest that a search found in this cell.", "It is a half-metal, with its gap in the minority spin.", "The crystal comes out as a metal with its U, which suits insulators: a U favours moments, and an order of charges or orbitals that would open a gap can be missed."]}}